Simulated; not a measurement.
{"formula": "CaCu2O2", "space_group": "I4_1/amd", "property": "dielectric response", "method": {"name": "r²SCAN perturbation theory, at 0 K", "program": "dft"}, "notes": ["Our six compounds of Cu had electronic permittivities 15 to 38% too high.", "The indices and the reflectance, at normal incidence, hold well below the gap and above the vibrations, and the polarisability is by Clausius and Mossotti's relation. A single permittivity is a mean over directions, and the single index and the reflectance follow from the mean electronic permittivity. The principal indices are listed lowest first, and the birefringence is their spread.", "Tensors have x along a and y in the plane of a and b, and a Born tensor is that of the atom at its site's listed position, with a row for each direction of the field.", "The listed frequencies are harmonic, at Γ and transverse, with each degenerate set given once. Stability away from Γ wasn't calculated.", "The remaining notes are on the crystal's structure and ground state.", "r²SCAN binds monovalent Cu in oxides too weakly against divalent Cu and the metal, by about 0.1 eV for each Cu atom in our test against measurement. So it makes Cu₂O unstable against CuO and Cu, though the real one is stable.", "r²SCAN puts Cu's and Ag's filled d levels too high, so such a compound's gap is typically 0.8 to 1.5 eV too narrow, and can close."], "caution": "Some of these results are doubtful; see the notes after them.", "values": {"static_permittivity": 22.1, "electronic_permittivity": 6.05, "ionic_permittivity": 16.1, "refractive_index": 2.46, "principal_refractive_indices": [2.381, 2.497, 2.497], "birefringence": 0.116, "reflectance_below_the_gap": 0.178, "electronic_polarisability_Å3_per_formula_unit": 9.77, "static_permittivity_tensor": [[28.7, 0, 0], [0, 28.7, 0], [0, 0, 8.9]], "electronic_permittivity_tensor": [[6.23, 0, 0], [0, 6.23, 0], [0, 0, 5.67]], "born_charges_e": [{"site": "Ca", "mean": 2.73, "tensor": [[2.64, 0, 0], [0, 2.64, 0], [0, 0, 2.9]]}, {"site": "Cu", "mean": 0.69, "tensor": [[0.19, 0, 0], [0, 1.07, 0.52], [0, 0.28, 0.81]]}, {"site": "O", "mean": -2.05, "tensor": [[-2.31, 0, 0], [0, -1.6, 0], [0, 0, -2.26]]}], "infrared_active_frequencies_cm-1": [57, 110, 121, 149, 219, 287, 572, 613], "permittivity_that_each_adds": [2.41, 2.9, 8.77, 0.0, 0.45, 0.63, 0.47, 0.44], "other_optical_frequencies_cm-1": [82, 99, 135, 138, 186, 216, 283, 485, 565, 572, 630], "highest_polar_longitudinal_frequency_cm-1": 686}, "structure": {"origin_choice": 2, "cell": {"a": 5.247, "c": 9.484}, "sites": [["Ca", "4a", 0, 0.75, 0.125], ["Cu", "8d", 0, 0, 0.5], ["O", "8e", 0, 0.25, 0.1141]], "relaxed_in": "r²SCAN", "starting_structure": "a calculated one from the Materials Project"}, "ground_state": {"method": "r²SCAN", "program": "dft", "energy_above_hull_meV_per_atom": 71, "magnetic_order": "none"}, "notes_on_the_results": {"notes": ["The k-mesh may be coarse for the vibrations. It wasn't refined further, since a small error in their forces would change the static permittivity by under 4%.", "Of the 16.1 that the ions add to the mean permittivity, 8.77 comes from the vibration at 121 cm⁻¹ (kinetic energy 44% Ca, 38% Cu and 18% O), 2.90 from that at 110 cm⁻¹ (49% Cu, 37% O and 13% Ca) and 2.41 from that at 57 cm⁻¹ (85% Cu and 15% Ca). The polar vibrations' mean frequency, weighted by what each adds and taken over inverse squares, is 100 cm⁻¹.", "The lowest optical vibration's kinetic energy is 85% Cu and 15% Ca, and the highest one's 78% O and 22% Cu.", "The structure's symmetry forbids piezoelectricity."], "on_the_method": {"known_error": "In our tests against measurements, in r²SCAN, electronic permittivities over 5, in transition metals' compounds, were typically 16% too high (12 crystals), and static ones from 20 to 40 were 16% off (20, mostly measured at room temperature)."}}, "run_times": {"this_property": ["r²SCAN DFPT Γ-point phonons, permittivity and Born charges with their ground state (10 atoms, 5×5×5 k-mesh, further k-points of its own for the field's response): 34 s on 16 vCPUs (AMD EPYC)."]}}